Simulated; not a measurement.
{"formula": "PaS2Cl", "space_group": "Cmcm", "property": "effective masses", "method": {"name": "r²SCAN+rVV10 without spin–orbit coupling or phonons, as the bare bands' conductivity masses, averaged over each edge's carriers at 300 K", "program": "The DFT code and BoltzTraP2 26.3.1"}, "notes": ["The layers lie in the ac plane.", "A carrier's mass is the harmonic mean over directions.", "The distance to the next band is the least at one k-point, among the states within 0.1 eV of the edge.", "In reality an actinide's 5f bands are much changed by spin–orbit coupling and by correlation, which are left out, so the figures for any edge that is made of them are only a rough guide.", "Coordinates of k are in the reciprocal axes of the conventional cell.", "The remaining notes are on the crystal's structure and ground state.", "Few compounds of Pa have been made, so a missing competing phase is likelier than usual."], "caution": "Some of these results are doubtful; see the notes after them.", "values": {"electron_mass_mₑ": 6.8, "electron_masses_by_direction_mₑ": {"along a": 4.0, "along c": 6.3, "along b": 30}, "electron_mass_within_layers_mₑ": 4.9, "electron_density_of_states_mass_mₑ": 16, "effective_density_of_conduction_states_at_300_K_per_cm3": 1.6e+21, "conduction_bottom_at": "zone-boundary point k = (0.5, 0.5, 0.5)", "distance_to_the_next_conduction_band_eV": 0.0, "hole_mass_mₑ": 0.41, "hole_masses_by_direction_mₑ": {"along c": 0.2, "along a": 0.5, "along b": 2.6}, "hole_mass_within_layers_mₑ": 0.29, "hole_density_of_states_mass_mₑ": 0.61, "effective_density_of_valence_states_at_300_K_per_cm3": 1.2e+19, "valence_top_at": "Γ", "distance_to_the_next_valence_band_eV": 1.24}, "structure": {"cell": {"a": 3.852, "b": 11.745, "c": 8.1}, "sites": [["Pa", "4c", 0, 0.2517, 0.25], ["S", "8f", 0, 0.1484, 0.5636], ["Cl", "4c", 0, 0.5833, 0.25]], "relaxed_in": "r²SCAN+rVV10", "starting_structure": "a calculated one from the Alexandria database"}, "ground_state": {"method": "r²SCAN+rVV10", "program": "dft", "energy_above_hull_meV_per_atom": 8, "magnetic_order": "none"}, "notes_on_the_results": {"notes": ["Two bands meet at the conduction bottom, to within 5 meV.", "The gap of these bands, 0.42 eV, is well under HSE06's with spin–orbit coupling, 1.05, so a light band's mass is probably too light.", "The remaining notes are on the crystal's structure and ground state.", "In r²SCAN+rVV10, a gap as narrow as this crystal's is often half the real one, or less."], "on_the_method": {"known_error": "We have no test on bands as narrow as its electrons', whose masses depend strongly on the functional, and whose real carriers often hop as small polarons."}}, "run_times": {"this_property": ["r²SCAN+rVV10 single point with band energies, 2 runs (8 atoms, 120 k-points): 12 s (bands at 1 k-point) and 14 s (bands at 66 k-points) on 4 vCPUs (Intel Xeon).", "r²SCAN+rVV10 single point with band energies, 5 runs (8 atoms, 120 k-points): from 4 s (bands at 253 k-points) to 17 s (bands at 320 k-points) on 16 vCPUs, summing to 47 s.", "BoltzTraP2, band interpolation and Boltzmann transport (8 atoms, 8 bands, 794 irreducible k-points): 27 s on 4 vCPUs (AMD EPYC).", "Together these used 16 vCPU-minutes."]}}